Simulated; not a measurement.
{"formula": "Ti6MnGa2", "space_group": "P-62m", "property": "magnetic ordering temperature, exchange couplings and magnons", "method": {"name": "r²SCAN linear response, with a classical Monte Carlo", "program": "The DFT code and UppASD 6.0.2"}, "notes": ["The spins are turned slightly, with all the electrons free to relax, and the energy is mapped on E = −Σ J e·e over pairs of unit vectors, so a positive J favours parallel spins.", "The model leaves out anisotropy, which can hold a collinear order against a small gain.", "The Curie–Weiss temperature is much rougher than an ordering temperature, and can have the wrong sign where couplings compete.", "A coupling's neighbours are the number of such pairs that an atom of its first site has, on average.", "An element's sites are numbered as they come in the structure.", "The remaining notes are on the crystal's structure and ground state.", "r²SCAN can give a metal moments that are too large, or that the real one lacks, and can choose the wrong order."], "caution": "Some of these results are doubtful; see the notes after them.", "structure": {"cell": {"a": 7.347, "c": 3.118}, "sites": [["Ti", "3f", 0.3821, 0, 0], ["Ti", "3g", 0.7389, 0, 0.5], ["Mn", "1a", 0, 0, 0], ["Ga", "2d", "1/3", "2/3", 0.5]], "relaxed_in": "r²SCAN", "starting_structure": "a calculated one from the Alexandria database"}, "values": {"neel_temperature_K": null, "mean_field_temperature_K": null, "curie_weiss_temperature_K": -51, "model_keeps_the_order": false, "magnon_bandwidth_meV": null, "mean_spins_by_hirshfeld_partitioning_μB": {"Mn": 2.12}, "chief_couplings": [{"pair": "Mn–Mn", "distance_Å": 3.12, "neighbours": 2, "spins": "opposed", "J_meV": -26.8}, {"pair": "Mn–Mn", "distance_Å": 6.24, "neighbours": 2, "spins": "parallel", "J_meV": 8.7}, {"pair": "Mn–Mn", "distance_Å": 7.35, "neighbours": 2, "spins": "parallel", "J_meV": -5.2}, {"pair": "Mn–Mn", "distance_Å": 7.35, "neighbours": 4, "spins": "opposed", "J_meV": -1.5}, {"pair": "Mn–Mn", "distance_Å": 7.98, "neighbours": 12, "spins": "33% opposed", "J_meV": 5.7}, {"pair": "Mn–Mn", "distance_Å": 9.35, "neighbours": 2, "spins": "opposed", "J_meV": -2.7}, {"pair": "Mn–Mn", "distance_Å": 9.64, "neighbours": 12, "spins": "67% opposed", "J_meV": -3.0}]}, "ground_state": {"method": "r²SCAN", "program": "dft", "energy_above_hull_meV_per_atom": 47, "magnetic_order": "antiferromagnetic"}, "notes_on_the_results": {"notes": ["In this calculation it is a metal. The moment on Ti1 (0.84 μB) counts as induced, and not as a spin. Induced moments are by Hirshfeld's partitioning. The spins of Mn are given the atoms' own moments, by Hirshfeld's partitioning, since the DFT code's figure for the moment that turns with each is much smaller, or of the other sign. The magnons depend on that choice, and are rough.", "All of one atom's couplings add up to: Mn +90.2 meV. In such a sum each counts as positive where it favours this order. The model fades them out between 12 and 24 Å, and each sum is of the faded ones, though the chief couplings are given whole. Pairs that the crystal's symmetry relates have different couplings in this order, which no Heisenberg model on a rigid lattice would give. The couplings are therefore averaged, and then add up to: Mn +113 meV. In the model, parallel spins lie 63 meV per spin above this order, with the structure held.", "Cooled in UppASD, the model ends in a spiral or canted state, 23 meV per spin below this order. That gain is 29.0% of the cooled state's energy. In that state the Mn–Mn pairs at 7.98 Å that are opposed in this order have a mean cosine of +0.50, and the Mn–Mn pairs at 7.98 Å that are parallel in this order have a mean cosine of +0.50. That is for the averaged couplings. With those that were calculated, a small turn lowers this order's energy markedly, so a canted state or another order may lie lower.", "In a classical Monte Carlo (UppASD) the cooled state orders at 490 K, against 617 K in mean field. Since that state isn't the collinear order that was calculated, neither of its temperatures is given as a value. Couplings from small turns may not hold so far from the calculated order, so they suggest only that turning some spins would lower it.", "The response is on a k-mesh of 384 points, with a smearing of 0.1 eV.", "A metal's distant couplings converge slowly. In our test on 142 metals of up to 16 atoms, by the force theorem, a k-mesh 1.5 times as fine, with the couplings faded out by 36 Å, changed the mean-field temperature by a median 1%. It changed those stiffnesses and magnon speeds that we would give as values by a median 3%, and one in ten by over 14%, and it reversed the order's stability against small turns in 9 of the metals.", "The remaining notes are on the crystal's structure and ground state.", "In its magnetic order, a distortion shifts atoms by up to 0.01 Å, which is averaged out in the structure that is given."]}, "run_times": {"this_property": ["r²SCAN single point (18 atoms, 72 k-points, spin-polarised, light settings): 79 s on 4 vCPUs (Intel Xeon).", "r²SCAN single point with exchange couplings (18 atoms, 384 k-points, spin-polarised): 42 min on 60 vCPUs (Intel Xeon).", "UppASD, classical Heisenberg Monte Carlo temperature scan with the model's ground state (2 spins and 410 couplings per cell, supercells of some thousands of spins): 4.2 min on 2 vCPUs (AMD EPYC).", "Together these used 43 vCPU-hours."]}}